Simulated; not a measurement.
{"step": "H2O* → OH* + H*", "covered_by": "O*, 6 in the cell, or 5.8 a nm²", "face": "Ir(111)", "about": "Part of a network of reactions for the thermal atomic layer deposition of Ir on itself. The slab was cut from the crystal at rev-vdW-DF2's lattice (a = 3.859 Å), and is 11.1 Å thick, with its lowest 67% of atoms held. In rev-vdW-DF2's tests of this slab with Cl, CO and an adatom, a finer k-mesh than the energies' moved an energy of adsorption by up to 0.02 eV (1.0%), a wider cell (where the site was the same) by 0.05 eV (2.3%), and more held layers by 0.06 eV (2.9%), where the percentages are of those energies' mean size.", "method": "Plane-wave PAW DFT in our DFT code. rev-vdW-DF2 made the structures and vibrations, from starts that learned potentials proposed, and r²SCAN+rVV10, optB88-vdW and RPBE are single points on those structures. optB88-vdW is close kin to rev-vdW-DF2, so their agreement shows little. RPBE has no dispersion, so it binds large fragments too weakly, to the slab and to each other. A star marks what is adsorbed. Energies are electronic, with no zero-point energy unless they say so. PET-MAD ran with D3 dispersion. The slab is Ir96, with its lowest 64 atoms held, in a cell of 1.03 nm² by 27.5 Å, with a dipole correction. Its k-mesh is 2×2 shifted for structures and 3×3 shifted for energies, which are extrapolated from a Gaussian smearing of 0.2 eV. Each energy had a search for lower electronic states. rev-vdW-DF2's also tested for a magnet, and the other methods have spin only where it found one. In a bond or a structure the slab's atoms are marked (s) and the layer's (l), and z is from the slab's highest atom under the layer alone. Atoms count as bonded within 1.22 times the sum of their covalent radii plus 0.1 Å, and hollows of different stacking aren't told apart. Wavenumbers are with the slab held still, so by the reduced mass the stretch of a bond to one of its atoms is too low, by up to about half where that atom is much the lighter. The layer is held still too, so the stretch of a heavy atom's bond to one of its light atoms can be several times too low. The layer's copies are spectators, and whatever the equation names is added to them. Every structure has that same count, which stay whole on the slab but are arranged anew, and its energy is taken against the layer alone, as its own search arranged it, which needn't be the lowest way. What is added can squeeze the spectators into the rest of a small cell, which can cost more than on a wide face at this coverage. Only a metal atom that is added, bare or in a complex, may bond to spectators, and not if one of its ligands is their like. Any other bond to one counts as another species, and so as another step. Whether such a layer would form, or last at a process's temperature, isn't tested here. Each reactant and product is at its lowest found, in a cell of its own with the whole layer.", "the_layer_alone_in_rev-vdW-DF2": {"copies_by_their_bonds": {"O to 3 Ir": 6}}, "search": "The learned potential PET-MAD began 18 scans and 40 guesses with the bonds half made, tried tops in 64 further arrangements of the spectators, and refined the lowest. DFT tried 3 of its lowest paths, and a lower one may exist. Moves between sites, of the spectators too, are taken to be faster than the step.", "known_errors": ["Against 15 barriers of small molecules on Ru, Rh, Ir and NiAl, derived from measurements (three are those of functionals that match molecular beams, one of them RPBE), the mean absolute error was 0.41 eV (46% of the mean size) in rev-vdW-DF2, 0.50 (55%) in r²SCAN+rVV10, 0.35 (39%) in optB88-vdW and 0.16 (18%) in RPBE. On average rev-vdW-DF2 put the 7 from the gas 0.56 eV (77%) too low, the 5 splittings on the surface 0.29 eV (31%) too low and the 3 recombinations 0.28 eV (22%) too high. In rev-vdW-DF2, 29 differences between them of over 0.2 eV (0.87 on average) were 58% off, and 86% had the right sign. So rev-vdW-DF2 missed our pass mark (0.2 eV and 25%, with differences under 50% off and 85% right in sign). RPBE met it. Trends between faces are barely tested. No measured case had a halogen, a precursor or a large ligand, or was on Mo or a silicide.", "That check is of clean faces. Among spectators only two values were checked, water's binding among O on Ru and CO's barrier to burning among O on Rh (with 0.44 of a layer, against the measured 0.5), and the mean absolute error was 0.18 eV (20% of the mean size) in rev-vdW-DF2, 0.33 (37%) in r²SCAN+rVV10, 0.18 (21%) in optB88-vdW and 0.27 (30%) in RPBE. These are too few for a pass.", "A lower arrangement may exist. A fragment that is no step's reactant has seldom had such a start.", "Of 161 random states and tops on covered faces, a search twice as long from another seed found one lower by over 0.1 eV for 29 (18%), by 1.12 eV at most, and only a higher one for 25. It found one for 1 of the 2 that had none.", "In 14 random cases with no spin in the narrower cells, VASP's r²SCAN+rVV10 gave the saddles' heights over their two ends within 0.008 eV of this program's on average (1.0% of their mean size), and 0.04 eV at worst."], "outcome": "The top is a saddle that was converged on DFT's forces, with a negative curvature along its mode. DFT relaxations from its two sides gave the structures before and after it. Those could stop at 0.05 eV/Å, so either may be a shelf and no true minimum.", "top_above_the_reactants_eV": {"covered": {"rev-vdW-DF2": 1.06, "r²SCAN+rVV10": 1.15, "optB88-vdW": 1.09, "RPBE": 1.11, "range": "0.09 eV, 8% of their mean size (0.09 eV without RPBE)"}, "clean": {"rev-vdW-DF2": 0.79, "r²SCAN+rVV10": 0.86, "optB88-vdW": 0.81, "RPBE": 0.87}}, "top_above_the_free_molecule_eV": {"covered": {"rev-vdW-DF2": 0.28, "r²SCAN+rVV10": 0.16, "optB88-vdW": 0.29, "RPBE": 0.84, "range": "0.68 eV, 173% of their mean size (0.13 eV without RPBE)", "signs": "agree"}, "clean": {"rev-vdW-DF2": 0.26, "r²SCAN+rVV10": 0.16, "optB88-vdW": 0.28, "RPBE": 0.79}}, "top_above_the_products_eV": {"covered": {"rev-vdW-DF2": 0.6, "r²SCAN+rVV10": 0.68, "optB88-vdW": 0.63, "RPBE": 0.58, "range": "0.10 eV, 16% of their mean size (0.08 eV without RPBE)"}, "clean": {"rev-vdW-DF2": 0.56, "r²SCAN+rVV10": 0.68, "optB88-vdW": 0.57, "RPBE": 0.49}}, "reaction_energy_eV": {"covered": {"rev-vdW-DF2": 0.46, "r²SCAN+rVV10": 0.47, "optB88-vdW": 0.46, "RPBE": 0.53, "range": "0.07 eV, 15% of their mean size (0.01 eV without RPBE)", "signs": "agree"}, "clean": {"rev-vdW-DF2": 0.23, "r²SCAN+rVV10": 0.18, "optB88-vdW": 0.23, "RPBE": 0.38}}, "rise_of_the_top_from_the_clean_face_eV": {"rev-vdW-DF2": 0.02, "r²SCAN+rVV10": 0.0, "optB88-vdW": 0.01, "RPBE": 0.06, "range": "0.06 eV, of values near zero (0.02 eV without RPBE)", "signs": "too near zero to tell"}, "rates": {"about": "By transition-state theory, at kT/h over the highest in free energy of the top and the two sides, with no tunnelling, diffusion or count of equivalent paths. Where two fragments meet, a constant is per site, and is to be multiplied by both coverages. The adsorbate's atoms vibrate harmonically on a rigid slab, with imaginary modes and those under 50 cm⁻¹ raised to that, which understates the entropy of what is loosely bound. They leave out the layer's own vibrations and the entropy of its arrangements.", "°C": [200, 300, 400], "forward": {"rev-vdW-DF2_zero_point_change_to_the_top_eV": -0.18, "rev-vdW-DF2_prefactor_over_the_top_at_300_°C_per_s": "2.1e+12", "log10_rate_constant_per_s": {"rev-vdW-DF2": [2.9, 4.6, 5.7], "r²SCAN+rVV10": [2.0, 3.8, 5.1], "optB88-vdW": [2.6, 4.3, 5.5], "RPBE": [2.3, 4.1, 5.3], "range": [0.9, 0.8, 0.6], "range_without_RPBE": [0.9, 0.8, 0.6]}}, "backward": {"rev-vdW-DF2_zero_point_change_to_the_top_eV": -0.05, "rev-vdW-DF2_prefactor_over_the_top_at_300_°C_per_s": "2.9e+12", "log10_rate_constant_per_s": {"rev-vdW-DF2": [6.6, 7.6, 8.3], "r²SCAN+rVV10": [5.7, 6.9, 7.7], "optB88-vdW": [6.3, 7.4, 8.1], "RPBE": [6.8, 7.8, 8.5], "range": [1.1, 0.9, 0.8], "range_without_RPBE": [0.9, 0.7, 0.6]}}, "from_the_gas": {"about": "Of an ideal gas that is trapped at every collision, and then either leaves or takes this step, on 15 sites a nm². It assumes a free way to where the path begins, which may be a ready hole in the layer, so the real chance may be orders of magnitude lower.", "collisions_per_site_and_s_at_10_Pa": [19000.0, 17000.0, 16000.0], "log10_chance_per_collision_if_the_way_in_is_free": {"rev-vdW-DF2": [-5.4, -5.0, -4.7], "r²SCAN+rVV10": [-4.2, -4.0, -3.8], "optB88-vdW": [-5.6, -5.2, -4.8], "RPBE": [-11.5, -10.0, -8.9], "range": [7.3, 6.0, 5.1], "range_without_RPBE": [1.4, 1.2, 1.0]}}}, "in_rev-vdW-DF2": {"apart": {"H2O*": "O to 1 Ir", "H*": "H to 1 Ir", "OH*": "O to 1 Ir"}, "along_the_path": {"before": {"eV_against_the_top_on_the_structures_mesh": -0.98, "parting_O1–H3_Å": 0.98, "bonded": "O to 1 Ir"}, "top": {"eV_against_the_top_on_the_structures_mesh": 0.0, "parting_O1–H3_Å": 1.56, "bonded": "O to 1 Ir; H to 1 Ir"}, "after": {"eV_against_the_top_on_the_structures_mesh": -0.13, "parting_O1–H3_Å": 2.4, "bonded": "O to 1 Ir; H to 1 Ir"}}, "at_the_top": {"bonds_to_the_slab_Å": {"O1–Ir(s)": [2.06], "H3–Ir(s)": [1.7]}, "own_bonds_Å": {"O1–H2": 0.98}, "bader_charge_e": -0.18, "bader_charges_e": {"O1": -0.94, "H2": 0.55, "H3": 0.2}, "work_function_eV": {"the_layer_alone": 6.13, "with_it": 6.05}, "wavenumbers_cm-1": "563i 149 318 422 505 794 867 1284 3574", "to_the_nearest_spectators_Å": ["H2–O(l) 2.47", "H3–O(l) 2.55", "O1–O(l) 3.34"], "structure_Å": "O1 0.00 0.00 1.94; H2 -0.73 0.55 2.30; H3 -0.67 -1.31 1.43; Ir(s) 0.08 0.25 -0.10; Ir(s) -1.22 -2.08 0.02; O(l) -2.56 1.81 1.23; O(l) -2.62 -2.94 1.24; O(l) 2.71 1.81 1.22"}}, "doubts": ["The barrier to getting through the layer from the gas has no estimate here, and may be what limits this step."], "run_times": ["a search for a fragment's layers with the learned potential PET-MAD (114 atoms): 1,346 s on 16 vCPUs (AMD EPYC).", "anneals by molecular dynamics, and relaxations with a learned potential, and not DFT (102 atoms): 136 s on one shared H100.", "relaxations with a learned potential, and not DFT (102 atoms): 1 s on one shared H100.", "rev-vdW-DF2 relaxation of a slab in our DFT code, 4 runs (102 atoms): 75 to 103 s each on 16 vCPUs (AMD EPYC).", "rev-vdW-DF2 single point on a slab in our DFT code, with a search for lower electronic states, 3 runs (102 to 105 atoms): 43 to 556 s each on 16 vCPUs (AMD EPYC).", "a search for a fragment's poses with the learned potential PET-MAD (99 atoms): 118 s on 16 vCPUs (AMD EPYC).", "a search for a step's saddles with the learned potential PET-MAD, 2 runs (99 to 105 atoms): 721 to 753 s each on 16 vCPUs (AMD EPYC).", "a search for a fragment's poses among spectators with the learned potential PET-MAD (105 atoms): 249 s on 16 vCPUs (AMD EPYC).", "rev-vdW-DF2 search for a saddle and its ends in our DFT code, with the learned potential PET-MAD choosing the steps (105 atoms): 992 s on 16 vCPUs (AMD EPYC).", "r²SCAN+rVV10 single point on a slab in our DFT code, with a search for lower electronic states, 2 runs (102 to 105 atoms): 228 to 319 s each on 16 vCPUs (AMD EPYC).", "optB88-vdW single point on a slab in our DFT code, with a search for lower electronic states, 2 runs (102 to 105 atoms): 60 to 77 s each on 16 vCPUs (AMD EPYC).", "RPBE single point on a slab in our DFT code, with a search for lower electronic states, 2 runs (102 to 105 atoms): 48 to 61 s each on 16 vCPUs (AMD EPYC).", "rev-vdW-DF2 force constants of an adsorbate by finite differences in our DFT code (105 atoms): 384 s on 16 vCPUs (AMD EPYC)."]}